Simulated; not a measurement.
{"formula": "AgGaTeSe", "space_group": "Cc", "property": "surface energy and band edges", "of": {"face": "(1 1 0)", "terminations": ["Se, with Ga at 0.54 Å beneath it as cut", "Ag, with Te at 0.83 Å and Ag at 1.48 Å beneath it as cut"]}, "method": {"name": "r²SCAN+rVV10 on a slab, with HSE06 for the band edges that are marked so", "program": "dft", "known_error": "In our tests on ten faces, ionisation energies were on average 0.4 eV off in HSE06 and 0.8 in r²SCAN, and up to 1.1 and 1.7 too low (MgO), and seven faces' affinities 0.3 and 0.4 eV off on average, and up to 0.9 and 1.2; the surface energy is untested."}, "notes": ["The cut breaks 7.5 Ag–Se (2.64 Å) and 2.5 Ga–Te (2.61 Å) bonds per nm², for the two new faces together.", "The slab's two sides differ, so its energy and stress are their means, and any pair of numbers is in the order of the terminations.", "The slab is bare and stoichiometric. A learned potential (PET-OMat) chose its cut and starting positions, from which r²SCAN+rVV10 relaxed it, with its middle held. A reconstruction may have been missed.", "The values leave out spin–orbit coupling.", "The remaining notes are on the crystal's structure and ground state.", "r²SCAN+rVV10 puts Cu's and Ag's filled d levels too high, so such a compound's gap is typically 0.6 to 1.1 eV too narrow, and can close."], "caution": "Some of these results are doubtful; see the notes after them.", "values": {"mean_surface_energy_J_per_m2": 0.46, "ionisation_energy_eV": [5.55, 5.04], "electron_affinity_eV": [4.77, 4.26], "ionisation_energy_hse06_eV": [5.83, 5.31], "electron_affinity_hse06_eV": [4.54, 4.02], "mean_tensile_surface_stress_averaged_over_directions_N_per_m": 0.1, "outer_atoms_move_out_from_slab_middle_A": [{"Se": -0.09}, {"Ag": -0.97}]}, "structure": {"cell": {"a": 8.706, "b": 8.704, "c": 7.113, "beta": 126.12}, "sites": [["Ag", "4a", 0, 0.135, 0], ["Ga", "4a", 0.0229, 0.3848, 0.4991], ["Te", "4a", 0.152, 0.1351, 0.7505], ["Se", "4a", 0.1268, 0.3899, 0.2485]], "relaxed_in": "r²SCAN+rVV10", "starting_structure": "a calculated one from the Open Quantum Materials Database", "slab": {"atoms": 32, "thickness_A": 21.9, "surface_cell": {"a": 6.16, "b": 7.11, "gamma": 114.6}}}, "ground_state": {"method": "r²SCAN+rVV10", "program": "dft", "energy_above_hull_meV_per_atom": 12, "magnetic_order": "none"}, "notes_on_the_results": {"notes": ["Relaxing forms new Ag–Ag bonds of 2.87 Å.", "It moves Ag atoms by up to 1.2 Å, so the values are of a face that has rearranged, and may no longer end as it was cut.", "Another cut of this face gives 0.44 J/m², as the mean of its two sides."]}, "run_times": {"this_property": ["The learned potential PET-OMat, first guess at the structure, which DFT may not use (8 atoms): 9 s on 4 vCPUs (AMD EPYC).", "The learned potential PET-OMat, screening and relaxations of candidate slabs, 3 runs (at most 128 atoms): from 56 s (1 face) to 3.8 min (14 faces) on 16 vCPUs (Intel Xeon), summing to 5.8 min.", "r²SCAN+rVV10 relaxation in a fixed cell, 12 runs (16 k-points, cell with vacuum): from 68 s to 2.1 min (both of those: 24 atoms, 6 steps) on 16 vCPUs (Intel Xeon), summing to 19 min.", "r²SCAN+rVV10 single point, 20 runs (cell with vacuum): from 19 s (24 atoms, 9 k-points) to 2.0 min (40 atoms, 16 k-points) on 16 vCPUs (Intel Xeon), summing to 16 min.", "r²SCAN+rVV10 single point, 5 runs: from 30 s (8 atoms, 128 k-points) to 67 s (24 atoms, 9 k-points, cell with vacuum) on 4 vCPUs (Intel Xeon), summing to 4.3 min.", "r²SCAN+rVV10 single point with band energies, 6 runs (bands at 20 k-points, cell with vacuum): from 70 s (32 atoms, 20 k-points) to 3.4 min (40 atoms, 16 k-points) on 16 vCPUs (Intel Xeon), summing to 13 min.", "r²SCAN+rVV10 single point with band energies, 2 runs (8 atoms, bands at 1 k-point): 16 s (80 k-points) and 24 s (75 k-points) on 4 vCPUs (Intel Xeon).", "HSE06 single point with band energies (8 atoms, 75 k-points, bands at 2 k-points): 35 s on 16 vCPUs (Intel Xeon).", "HSE06 single point, 6 runs (24 atoms, 9 k-points, cell with vacuum): 2.0 to 3.0 min each on 16 vCPUs (Intel Xeon), summing to 14 min.", "Together these used 18 vCPU-hours.", "These runs were for 6 cuts of its faces together."]}}